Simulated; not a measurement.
{"formula": "BaMnF5", "space_group": "P2_12_12_1", "property": "band gap", "method": {"name": "HSE06, without phonons or spin–orbit coupling", "program": "dft", "known_error": "In our tests on 44 magnetic insulators of 3d metals, HSE06 missed the measured gap, mostly an edge of absorption, by 0.7 eV on average, and was usually too wide."}, "notes": ["Excitations within a partly filled d shell can absorb light far below this gap.", "Coordinates of k are in the reciprocal axes of the conventional cell.", "The remaining notes are on the crystal's structure and ground state.", "r²SCAN+U can choose the wrong magnetic order, or give one to a crystal that really has none."], "caution": "The crystal's structure or ground state is in some doubt; see the notes after the results.", "values": {"band_gap_eV": 3.74, "gap_type": "direct", "valence_top_at": "Γ", "conduction_bottom_at": "Γ", "least_direct_gap_eV": 3.74, "sizes_of_the_largest_moments_within_atomic_spheres_μB": {"Mn": 3.27}}, "structure": {"cell": {"a": 4.836, "b": 5.82, "c": 14.148}, "sites": [["Ba", "4a", 0.2362, 0.1301, 0.1617], ["Mn", "4a", 0.1568, 0.114, 0.4159], ["F", "4a", -0.0012, 0.8857, 0.4874], ["F", "4a", 0.0533, 0.8755, 0.003], ["F", "4a", 0.1463, 0.615, 0.1651], ["F", "4a", 0.1942, 0.1293, 0.8226], ["F", "4a", 0.2047, 0.6465, 0.8416]], "relaxed_in": "r²SCAN+U (U = 1.7 eV on Mn)", "starting_structure": "a measured one from the Crystallography Open Database"}, "ground_state": {"method": "r²SCAN+U", "program": "dft", "energy_above_hull_meV_per_atom": 0, "band_gap_eV": 1.92, "magnetic_order": "ferromagnetic", "kind_of_order_is_decided_in_this_method": false}, "notes_on_the_results": {"notes": ["Both edges belong to the majority spin.", "The conduction bands are as low at a point near k = (0.26, 0, 0), to within 0.01 eV.", "The remaining notes are on the crystal's structure and ground state.", "The magnetic order is undecided, since the lowest states are too close to rank with confidence.", "The gap depends on the order: in r²SCAN+U and on the same k-points, another state, with opposed spins and no net moment, has a gap that is 0.11 eV wider."]}, "run_times": {"this_property": ["HSE06 single point with band energies (28 atoms, 18 k-points, bands at 1 k-point, spin-polarised): 59 s on 16 vCPUs (AMD EPYC)."]}}